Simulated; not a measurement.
{"formula": "Ba3Mg2", "space_group": "P4/mmm", "property": "magnetic moments under pressure", "method": {"name": "r²SCAN, from cells of slightly less and more volume with the shape and atoms relaxed, at 0 K", "program": "dft", "known_error": "In our tests of r²SCAN on three strongly magnetic metals, the net moment's fall with pressure was within 12% of the measured one in two of them, but three times too small in YFe₂, and in 29 crystals whose d ln m/d ln V was 1 or more, another meta-GGA found no magnetic order in half, and typically differed by a factor of two in the rest."}, "caution": "The crystal's structure or ground state is in some doubt; see the notes after the results.", "values": {"log_moment_slope_with_log_volume": 0.99, "hydrostatic_bulk_modulus_GPa": 13.3}, "structure": {"cell": {"a": 4.392, "c": 24.481}, "sites": [["Ba", "1a", 0, 0, 0], ["Ba", "1d", 0.5, 0.5, 0.5], ["Ba", "2g", 0, 0, 0.1788], ["Ba", "2g", 0, 0, 0.3556], ["Mg", "2h", 0.5, 0.5, 0.0883], ["Mg", "2h", 0.5, 0.5, 0.2676]], "relaxed_in": "r²SCAN", "starting_structure": "a calculated one from the Alexandria database"}, "ground_state": {"method": "r²SCAN", "program": "dft", "energy_above_hull_meV_per_atom": 16, "magnetic_order": "ferromagnetic", "kind_of_order_is_decided_in_this_method": false}, "notes_on_the_results": {"notes": ["With 2% less and more volume (steps of 0.02 in ln V), and the shape and atoms relaxed, in the same magnetic order, the pressure changes by +0.28 and −0.26 GPa, which is a bulk modulus of 13.3 GPa. Each 1% of volume changes a by 0.32% and c by 0.35%.", "The integral of the spin density's size, which is 0.17 μB per atom, changes by −2.01% when squeezed and by +1.94% when stretched, so d ln m/d ln V is 0.99. The net moment changes by −0.010 and +0.008 μB per formula unit.", "The remaining notes are on the crystal's structure and ground state.", "The magnetic order is undecided, since no order with opposed spins was tried. DFT often gives a metal weak moments that the real one lacks, so this one's may not be real."]}, "run_times": {"this_property": ["r²SCAN relaxation in a fixed cell, 5 runs (10 atoms, 196 k-points, spin-polarised): from 33 s (1 step) to 69 s (3 steps) on 16 vCPUs (AMD EPYC), summing to 3.7 min."]}}